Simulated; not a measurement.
{"formula": "Ta2SnB", "space_group": "P6_3/mmc", "property": "optical response and colour of a metal", "method": {"name": "r²SCAN", "program": "dft", "known_error": "In our tests on 21 metals, its reflectance near 633 nm missed the measured one by 4 percentage points in the median, but by 19 to 28 in copper, TiN and AuAl₂, and in an earlier test by 38 in VN."}, "notes": ["The spectrum is that of independent particles, without local fields or spin–orbit coupling. The free electrons' damping isn't calculated, but taken as 0.1 eV. The transitions between bands are smeared by 0.1 eV, and their lifetimes, which would smooth peaks and dips, are left out.", "A reflectance is a flat surface's at normal incidence, and the colour is that of its mirror reflection in daylight. They and ε are means over polarisations. The film is free-standing and has that mean ε, and the sunlight is AM1.5G. The sphere is far smaller than the wavelength, and a value for a range is a mean over photon energy. The dip is the lowest clear local minimum from 390 to 750 nm, and its place is only rough.", "The lowest plasmon is taken as the first energy at which ε₁ rises through zero with an ε₂ under 2, or under 5 if that zero is sharp. The strongest peak of energy loss can lie far higher. Over 8 eV ε₁ often grazes zero, so the plasmon can be many eV wide, and another zero could have counted. Its energy hasn't been tested against measurement.", "The remaining notes are on the crystal's structure and ground state.", "r²SCAN puts grey tin, the reference for Sn, about 0.1 eV per atom too far below white tin, the metal (against the real difference in Mehl et al., arXiv:2010.07168). So a metal's formation energy can be about 0.1 eV too high for each Sn atom, as our fit to measured intermetallics also finds, with a wide scatter. That changes its energy above the hull only where elemental Sn is a competing phase."], "structure": {"cell": {"a": 3.267, "c": 13.971}, "sites": [["Ta", "4f", "1/3", "2/3", 0.5869], ["Sn", "2c", "1/3", "2/3", 0.25], ["B", "2a", 0, 0, 0]], "relaxed_in": "r²SCAN", "starting_structure": "a calculated one from the Open Quantum Materials Database"}, "values": {"unscreened_plasma_energy_of_free_electrons_eV": 5.06, "least_unscreened_plasma_energy_over_polarisations_eV": 4.07, "polarisation_of_plasmon_and_onset": "across c", "lowest_plasmon_eV": 19.47, "interband_onset_eV": null, "reflectance_percent": {"450 nm": 43, "550 nm": 41, "633 nm": 43, "650 nm": 45}, "permittivity_at_633_nm": {"ε1": 2.0, "ε2": 13}, "dip_in_reflectance": {"wavelength_nm": 520, "reflectance_percent": 40}, "interband_ε2": {"0.5 eV": 28, "0.75 eV": 26, "1 eV": 23, "1.25 eV": 32, "1.5 eV": 22, "2 eV": 12, "3 eV": 15, "5 eV": 14}, "colour_CIELAB": {"L*": 70, "a*": 3, "b*": -2, "C*": 4}, "sunlight_absorbed_by_an_opaque_piece_percent": 46, "daylight_through_a_10_nm_film_percent": 34, "width_of_hyperbolic_range_eV": 0.0, "absorption_of_a_small_sphere_in_water_um2_per_um3": {"400 to 700 nm": 13, "700 to 1350 nm": 6.2}, "mean_interband_ε2_from_800_to_2500_nm": 26}, "ground_state": {"method": "r²SCAN", "program": "dft", "energy_above_hull_meV_per_atom": 58, "magnetic_order": "none"}, "notes_on_the_results": {"notes": ["The free electrons' plasma energy is 5.06 eV (5.5 across c and 4.1 along c). The plasmon is given for light polarised across c, where the crystal conducts best. That polarisation's ε₁ first rises through zero at 1.16 eV, but with an ε₂ of 24 that is too damped to count as a plasmon. The lowest zero that is sharp, or has little loss, is the plasmon at 19.47 eV.", "Up to 8 eV, the mean ε₂ of the transitions between bands has local peaks of 34 at 1.3 eV and 19 at 3.4 eV. For light polarised across c, the ε₂ of the transitions between bands is already over 1 at 0.3 eV, the lowest energy that is looked at, so no onset is given. A clear window, in which it stays under 1 just above the plasmon, is looked for only where the plasmon lies under 5 eV.", "At 633 nm, by axis, ε is 1.9 + 10i across c and 2.2 + 19i along c. Depending on the polarisation, it reflects 39% across c and 51% along c, a contrast of 11 points by the unrounded values.", "Between 0.5 and 5 eV, a small sphere of it in water absorbs with its most prominent peak at 1.91 eV, where its cross-section for each volume is 14 μm² per μm³ and ε is 0.67 + 11i for the polarisation that absorbs most. By 5 eV that cross-section has risen further, to 38. The sphere's plasmon needs ε₁ near −3.5 and a small ε₂.", "From 4.02 eV to 5.29 eV, ε₁ is negative for one polarisation and positive for another, and that is the widest of several such stretches. But to count as hyperbolic it has to be larger in size than ε₂ in both, and no such range is 0.05 eV wide. Within that stretch it comes nearest at 4.99 eV, where ε is −2.9 + 13i across c and 3.9 + 16i along c."]}, "run_times": {"this_property": ["r²SCAN single point with independent-particle optics (8 atoms, 676 k-points, 105 bands, k·p interpolation between the k-points): 60 s on 4 vCPUs (AMD EPYC)."]}}